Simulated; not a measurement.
{"formula": "RbEuPSe4", "space_group": "P2_1/m", "property": "Bader charges", "method": {"name": "r²SCAN+rVV10, with Bader's analysis of the density", "program": "our DFT code", "known_error": "In our tests on over 100 crystals, our DFT code's and VASP's mean charges of an element differed by 0.01 e in the median, and by about 0.3 e at most, in perchlorates, where our DFT code's match a calculation with all the electrons."}, "notes": ["A Bader charge is not an oxidation state: in a salt it's usually smaller, and in an alloy it also counts how the atoms share the space.", "Our own script averages the atoms' charges, and gives any maximum of the density on a bond between two like atoms of a non-metal or metalloid to those atoms.", "The remaining notes are on the crystal's structure and ground state.", "r²SCAN can make the volume of a compound of divalent Eu 5% too small.", "r²SCAN puts europium's filled 4f states too high, so the real gap may be much wider than r²SCAN's.", "r²SCAN+rVV10 can choose the wrong magnetic order, or give one to a crystal that really has none."], "caution": "The crystal's structure or ground state is in some doubt; see the notes after the results.", "structure": {"cell": {"a": 6.745, "b": 6.962, "c": 9.283, "beta": 108.65}, "sites": [["Rb", "2e", 0.2212, 0.25, 0.4283], ["Eu", "2e", 0.273, 0.25, 0.9544], ["P", "2e", 0.6956, 0.25, 0.8091], ["Se", "2e", 0.8779, 0.25, 0.0544], ["Se", "2e", 0.8957, 0.25, 0.6628], ["Se", "4f", 0.4867, 0.5038, 0.7657]], "relaxed_in": "r²SCAN+rVV10", "starting_structure": "a calculated one, made by putting other elements into a structure from the Materials Project or the Crystallography Open Database and relaxing it with the learned potential PET-OMat"}, "values": {"mean_charges_e": {"Rb": 0.83, "Eu": 1.5, "P": 0.53, "Se": -0.71}, "mean_basin_volumes_Å3": {"Rb": 28.7, "Eu": 20.8, "P": 14.4, "Se": 35.6}}, "ground_state": {"method": "r²SCAN+rVV10", "program": "our DFT code", "energy_above_hull_meV_per_atom": 4, "magnetic_order": "antiferromagnetic", "kind_of_order_is_decided_in_this_method": false}, "notes_on_the_results": {"notes": ["The remaining notes are on the crystal's structure and ground state.", "The magnetic order is undecided, since the lowest states are too close to rank with confidence."]}, "run_times": {"this_property": ["Our DFT code, r²SCAN+rVV10 single point with Bader charges (28 atoms, 120 k-points, spin-polarised): 2.1 min on 16 vCPUs (AMD EPYC)."]}}